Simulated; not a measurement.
{"material": "Sr₀.₅Pb₀.₅ZrO₃/PbHfO₃ on PbHfO₃(001)", "family": "junctions of perovskite oxides", "design": {"substrate": "PbHfO3", "face": "001", "first": "Sr0.5Pb0.5ZrO3", "second": "PbHfO3"}, "junction": "Sr₀.₅Pb₀.₅ZrO₃/PbHfO₃ on PbHfO₃(001)", "structure": "perovskite", "substrate": "PbHfO₃", "face": "(001)", "method": {"program": "dft", "version": "0.2.0 for most permittivities and relaxations of superlattices", "settings": "PAW at 520 eV. Each layer is relaxed in r²SCAN as a strained bulk crystal. Its band edges are those of a dielectric-dependent hybrid, which is PBE0 with its share of exact exchange set once to the inverse of the layer's electronic permittivity in r²SCAN. r²SCAN adds the shifts from a finer k-mesh and from spin–orbit coupling. The potentials at the atoms of an r²SCAN superlattice line up the two layers, whose middles are held while the interfaces relax, and the barriers are the mean of its two interfaces'."}, "check_against_measurements": {"summary": "The barrier for holes was compared with five measured junctions (Schafranek et al., 2011; Treske et al., 2015; Baniecki et al., 2017; Kim et al., 2019; Hoffmann et al., 2026), which are too few for a verdict. Two of the five are photoemission values that their authors think 0.3 and 0.4 eV too small, and two more junctions were left out since laboratories disagree. Its mean error was 0.58 eV in a value, more than the measured values' mean size of 0.34 eV, and 0.43 eV in a change between two junctions, which beats predicting no change (0.73 eV) only through one of the five. Two barriers calculated as 1.1 eV were measured as 0.16 and 0.30 eV, and one calculated as −0.54 eV as 0.15 eV. HSE06, which hadn't been chosen beforehand, did better on the same five, with 0.37 eV in a value and 0.16 eV in a change. The barrier for electrons did worse than predicting no change, with a mean error of 1.2 eV on six junctions, whose values were derived from valence offsets and gaps, or from tunnelling fits that their authors call underestimates (Kim et al., 2017 and 2019; Cho et al., 2021). Alloys and the gaps are unchecked.", "properties": {"barrier for holes": {"bar": "missed, with too few cases, an error in a change of 0.43 eV, against a bar of 0.35 and 0.73 for predicting no change, and an error in a value of 0.58 eV, against a bar of 0.17", "least_change_taken_as_resolved": "0.75 eV"}}, "failed": {"barrier for electrons": "an error in a change of 0.83 eV, against a bar of 0.13 and 0.27 for predicting no change"}}, "warnings": "An alloy is one small ordered cell, the interfaces are undoped, and the atoms don't vibrate. Whether a layer could be grown, or would relax its strain, separate or take another structure, is untested. Each bulk layer keeps a centre of inversion, so a ferroelectric is calculated unpolarised. The superlattice's free planes can polarise. In five junctions with a titanate, barring their moves in the plane changed the r²SCAN line-up by up to 0.05 eV. Relaxed in the DFT code's r²SCAN, eleven alloys' lattice constants lay from 0.1% below to 0.8% above the interpolated ones, so an alloy's strains can be out by that much. Two B cations in equal amounts are in rock-salt order, whose gap may be far from a random alloy's. The layers share an AO plane at one interface and a BO₂ plane at the other, and the barriers are the mean of the two. Those planes leave no charge even where the cations' valences differ, so any electron gas is left out.", "definitions": "The barrier for electrons is the second layer's conduction edge less the first's, and that for holes is the first's valence edge less the second's. Of the four methods, the last is the result, and the only one that the check against measurements speaks of. The substrate only sets the lattice in the plane. Strain is positive under tension, against a lattice that in an alloy is interpolated linearly between calculated ones.", "barriers_from_the_first_layer_into_the_second_eV": {"r²SCAN": {"electrons": -0.445, "holes": 0.163}, "HSE06": {"electrons": -0.602, "holes": 0.148}, "dielectric-dependent hybrid": {"electrons": -0.655, "holes": 0.03}, "that hybrid with spin–orbit coupling": {"electrons": -0.852, "holes": 0.046}}, "calculated_alignment": "between straddling and staggered, as one barrier is under 0.1 eV", "layers": [{"material": "Sr₀.₅Pb₀.₅ZrO₃", "is_an_ordered_model_of_an_alloy": true, "strains_along_the_cell_vectors_in_the_plane_percent": [-0.26, -0.26], "principal_strains_in_the_plane_percent": [-0.26, -0.26], "strain_along_the_growth_percent": 0.18, "mean_bonds_A": {"Zr–O": 2.102}, "mean_B_O_B_angles_degrees": {"in the plane": 156.3, "across the plane": 157.1}, "electronic_permittivity_r2scan": 5.03, "share_of_exact_exchange": 0.199, "orbitals_of_the_edges_r2scan": {"valence": {"O 2p": 0.766, "Pb 6s": 0.226}, "conduction": {"O 2s": 0.007, "O 2p": 0.017, "Zr 4d": 0.918, "Pb 6p": 0.056}}, "gap_eV": {"r²SCAN": 3.406, "HSE06": 4.149, "dielectric-dependent hybrid": 4.469, "that hybrid with spin–orbit coupling": 4.29}, "structure_before_relaxing_A": {"symbols": ["O", "O", "O", "O", "O", "O", "O", "O", "O", "O", "O", "O", "Zr", "Zr", "Zr", "Zr", "Sr", "Pb", "Sr", "Pb"], "cell": [[5.814, 0.0, 0.0], [0.0, 5.814, 0.0], [0.0, 0.0, 8.255753]], "positions": [[1.30815, 1.59885, -0.206405], [4.21515, 1.30815, 0.206405], [1.59885, 4.50585, -0.206405], [4.50585, 4.21515, 0.206405], [0.290684, 0.0, 2.063938], [2.616316, 2.907, 2.063938], [1.30815, 1.59885, 4.334282], [4.21515, 1.30815, 3.921472], [1.59885, 4.50585, 4.334282], [4.50585, 4.21515, 3.921472], [-0.290684, 0.0, 6.191815], [3.197684, 2.907, 6.191815], [0.0, 0.0, 0.0], [2.907, 2.907, 0.0], [0.0, 0.0, 4.127877], [2.907, 2.907, 4.127877], [2.907, 0.0, 2.063938], [0.0, 2.907, 2.063938], [2.907, 0.0, 6.191815], [0.0, 2.907, 6.191815]]}, "structure_after_relaxing_A": {"symbols": ["O", "O", "O", "O", "O", "O", "O", "O", "O", "O", "O", "O", "Zr", "Zr", "Zr", "Zr", "Sr", "Pb", "Sr", "Pb"], "cell": [[5.814, 0.0, 0.0], [0.0, 5.814, 0.0], [0.0, 0.0, 8.257716]], "positions": [[1.26852, 1.640359, 7.906318], [4.128564, 1.224382, 0.26912], [1.685436, 4.589618, 7.988596], [4.54548, 4.173641, 0.351398], [0.413203, 0.081642, 2.064429], [2.495987, 2.970944, 2.064429], [1.26852, 1.640359, 4.480256], [4.128564, 1.224382, 3.859738], [1.685436, 4.589618, 4.397978], [4.54548, 4.173641, 3.77746], [5.400797, -0.081642, 6.193287], [3.318013, 2.843056, 6.193287], [-0.0, -0.0, 0.0], [2.907, 2.907, 0.0], [-0.0, -0.0, 4.128858], [2.907, 2.907, 4.128858], [2.935125, -0.15376, 2.064429], [-0.040952, 2.816109, 2.064429], [2.878875, 0.15376, 6.193287], [0.040952, 2.997891, 6.193287]]}}, {"material": "PbHfO₃", "is_an_ordered_model_of_an_alloy": false, "strains_along_the_cell_vectors_in_the_plane_percent": [0.0, 0.0], "principal_strains_in_the_plane_percent": [0.0, 0.0], "strain_along_the_growth_percent": -0.1, "mean_bonds_A": {"Hf–O": 2.089}, "mean_B_O_B_angles_degrees": {"in the plane": 159.4, "across the plane": 159.1}, "electronic_permittivity_r2scan": 5.77, "share_of_exact_exchange": 0.173, "orbitals_of_the_edges_r2scan": {"valence": {"O 2p": 0.765, "Pb 6s": 0.226}, "conduction": {"O 2s": 0.151, "O 2p": 0.065, "Hf 5s": 0.009, "Hf 6s": 0.007, "Hf 5d": 0.074, "Pb 6p": 0.692}}, "gap_eV": {"r²SCAN": 3.124, "HSE06": 3.696, "dielectric-dependent hybrid": 3.843, "that hybrid with spin–orbit coupling": 3.484}, "structure_before_relaxing_A": {"symbols": ["O", "O", "O", "O", "O", "O", "O", "O", "O", "O", "O", "O", "Hf", "Hf", "Hf", "Hf", "Pb", "Pb", "Pb", "Pb"], "cell": [[5.814, 0.0, 0.0], [0.0, 5.814, 0.0], [0.0, 0.0, 8.222]], "positions": [[1.30815, 1.59885, -0.205556], [4.21515, 1.30815, 0.205556], [1.59885, 4.50585, -0.205556], [4.50585, 4.21515, 0.205556], [0.290692, 0.0, 2.0555], [2.616308, 2.907, 2.0555], [1.30815, 1.59885, 4.316556], [4.21515, 1.30815, 3.905444], [1.59885, 4.50585, 4.316556], [4.50585, 4.21515, 3.905444], [-0.290692, 0.0, 6.1665], [3.197692, 2.907, 6.1665], [0.0, 0.0, 0.0], [2.907, 2.907, 0.0], [0.0, 0.0, 4.111], [2.907, 2.907, 4.111], [2.907, 0.0, 2.0555], [0.0, 2.907, 2.0555], [2.907, 0.0, 6.1665], [0.0, 2.907, 6.1665]]}, "structure_after_relaxing_A": {"symbols": ["O", "O", "O", "O", "O", "O", "O", "O", "O", "O", "O", "O", "Hf", "Hf", "Hf", "Hf", "Pb", "Pb", "Pb", "Pb"], "cell": [[5.814, 0.0, 0.0], [0.0, 5.814, 0.0], [0.0, 0.0, 8.213996]], "positions": [[1.283316, 1.622323, 7.927614], [4.190316, 1.284677, 0.286381], [1.623684, 4.529323, 7.927614], [4.530684, 4.191677, 0.286381], [0.377226, 0.03562, 2.053499], [2.529774, 2.94262, 2.053499], [1.283316, 1.622323, 4.393379], [4.190316, 1.284677, 3.820616], [1.623684, 4.529323, 4.393379], [4.530684, 4.191677, 3.820616], [5.436774, -0.03562, 6.160497], [3.284226, 2.87138, 6.160497], [0.0, -0.0, 0.0], [2.907, 2.907, 0.0], [0.0, -0.0, 4.106998], [2.907, 2.907, 4.106998], [2.946276, -0.061024, 2.053499], [-0.039276, 2.845976, 2.053499], [2.867724, 0.061024, 6.160497], [0.039276, 2.968024, 6.160497]]}}], "superlattice": {"thicknesses_A": {"PbHfO₃": 22.6, "Sr₀.₅Pb₀.₅ZrO₃": 26.8}, "atoms_held": [1, 3, 6, 8, 11, 14, 17, 20, 23, 26, 29, 31, 34, 36, 39, 42, 45, 48, 51, 53, 56, 59, 63, 66, 70, 73, 76, 79, 82, 85, 89, 92, 95, 98, 102, 105, 108, 111, 115, 118], "structure_before_relaxing_A": {"symbols": ["O", "O", "O", "O", "O", "O", "O", "O", "O", "O", "O", "O", "O", "O", "O", "O", "O", "O", "O", "O", "O", "O", "O", "O", "O", "O", "O", "O", "O", "O", "O", "O", "O", "Hf", "Hf", "Hf", "Hf", "Hf", "Hf", "Hf", "Hf", "Hf", "Hf", "Hf", "Pb", "Pb", "Pb", "Pb", "Pb", "Pb", "Pb", "Pb", "Pb", "Pb", "Pb", "O", "O", "O", "O", "O", "O", "O", "O", "O", "O", "O", "O", "O", "O", "O", "O", "O", "O", "O", "O", "O", "O", "O", "O", "O", "O", "O", "O", "O", "O", "O", "O", "O", "O", "O", "O", "O", "O", "O", "Zr", "Zr", "Zr", "Zr", "Zr", "Zr", "Zr", "Zr", "Zr", "Zr", "Zr", "Zr", "Zr", "Sr", "Sr", "Sr", "Pb", "Pb", "Pb", "Sr", "Sr", "Sr", "Sr", "Pb", "Pb", "Pb"], "cell": [[5.814, 0.0, 0.0], [0.0, 5.814, 0.0], [0.0, 0.0, 49.426066]], "positions": [[1.283316, 1.622323, 49.139684], [1.283316, 1.622323, 7.927614], [1.283316, 1.622323, 16.14161], [4.190316, 1.284677, 8.500377], [4.190316, 1.284677, 16.714373], [1.623684, 4.529323, 49.139684], [1.623684, 4.529323, 7.927614], [1.623684, 4.529323, 16.14161], [4.530684, 4.191677, 8.500377], [4.530684, 4.191677, 16.714373], [0.377226, 0.03562, 2.053499], [0.377226, 0.03562, 10.267495], [0.377226, 0.03562, 18.481491], [2.529774, 2.94262, 2.053499], [2.529774, 2.94262, 10.267495], [2.529774, 2.94262, 18.481491], [1.283316, 1.622323, 4.393379], [1.283316, 1.622323, 12.607375], [1.283316, 1.622323, 20.821371], [4.190316, 1.284677, 3.820616], [4.190316, 1.284677, 12.034612], [4.190316, 1.284677, 20.248608], [1.623684, 4.529323, 4.393379], [1.623684, 4.529323, 12.607375], [1.623684, 4.529323, 20.821371], [4.530684, 4.191677, 3.820616], [4.530684, 4.191677, 12.034612], [4.530684, 4.191677, 20.248608], [5.436774, 5.77838, 6.160497], [5.436774, 5.77838, 14.374493], [3.284226, 2.87138, 6.160497], [3.284226, 2.87138, 14.374493], [3.284226, 2.87138, 22.588489], [0.0, 0.0, 0.0], [0.0, 0.0, 8.213996], [0.0, 0.0, 16.427992], [2.907, 2.907, 8.213996], [2.907, 2.907, 16.427992], [0.0, 0.0, 4.106998], [0.0, 0.0, 12.320994], [0.0, 0.0, 20.53499], [2.907, 2.907, 4.106998], [2.907, 2.907, 12.320994], [2.907, 2.907, 20.53499], [2.946276, 5.752976, 2.053499], [2.946276, 5.752976, 10.267495], [2.946276, 5.752976, 18.481491], [5.774724, 2.845976, 2.053499], [5.774724, 2.845976, 10.267495], [5.774724, 2.845976, 18.481491], [2.867724, 0.061024, 6.160497], [2.867724, 0.061024, 14.374493], [0.039276, 2.968024, 6.160497], [0.039276, 2.968024, 14.374493], [0.039276, 2.968024, 22.588489], [1.26852, 1.640359, 24.30152], [1.26852, 1.640359, 32.559236], [1.26852, 1.640359, 40.816952], [4.128564, 1.224382, 24.922038], [4.128564, 1.224382, 33.179754], [4.128564, 1.224382, 41.43747], [4.128564, 1.224382, 0.26912], [1.685436, 4.589618, 24.383798], [1.685436, 4.589618, 32.641514], [1.685436, 4.589618, 40.89923], [4.54548, 4.173641, 25.004316], [4.54548, 4.173641, 33.262032], [4.54548, 4.173641, 41.519748], [4.54548, 4.173641, 0.351398], [0.413203, 0.081642, 26.717347], [0.413203, 0.081642, 34.975063], [0.413203, 0.081642, 43.232779], [2.495987, 2.970944, 26.717347], [2.495987, 2.970944, 34.975063], [2.495987, 2.970944, 43.232779], [1.26852, 1.640359, 29.133174], [1.26852, 1.640359, 37.39089], [1.26852, 1.640359, 45.648606], [4.128564, 1.224382, 28.512656], [4.128564, 1.224382, 36.770372], [4.128564, 1.224382, 45.028088], [1.685436, 4.589618, 29.050896], [1.685436, 4.589618, 37.308612], [1.685436, 4.589618, 45.566328], [4.54548, 4.173641, 28.430378], [4.54548, 4.173641, 36.688094], [4.54548, 4.173641, 44.94581], [5.400797, 5.732358, 22.588489], [5.400797, 5.732358, 30.846205], [5.400797, 5.732358, 39.103921], [5.400797, 5.732358, 47.361637], [3.318013, 2.843056, 30.846205], [3.318013, 2.843056, 39.103921], [3.318013, 2.843056, 47.361637], [0.0, 0.0, 24.652918], [0.0, 0.0, 32.910634], [0.0, 0.0, 41.16835], [2.907, 2.907, 24.652918], [2.907, 2.907, 32.910634], [2.907, 2.907, 41.16835], [2.907, 2.907, 0.0], [0.0, 0.0, 28.781776], [0.0, 0.0, 37.039492], [0.0, 0.0, 45.297208], [2.907, 2.907, 28.781776], [2.907, 2.907, 37.039492], [2.907, 2.907, 45.297208], [2.935125, 5.66024, 26.717347], [2.935125, 5.66024, 34.975063], [2.935125, 5.66024, 43.232779], [5.773048, 2.816109, 26.717347], [5.773048, 2.816109, 34.975063], [5.773048, 2.816109, 43.232779], [2.878875, 0.15376, 22.588489], [2.878875, 0.15376, 30.846205], [2.878875, 0.15376, 39.103921], [2.878875, 0.15376, 47.361637], [0.040952, 2.997891, 30.846205], [0.040952, 2.997891, 39.103921], [0.040952, 2.997891, 47.361637]]}, "structure_after_relaxing_A": {"symbols": ["O", "O", "O", "O", "O", "O", "O", "O", "O", "O", "O", "O", "O", "O", "O", "O", "O", "O", "O", "O", "O", "O", "O", "O", "O", "O", "O", "O", "O", "O", "O", "O", "O", "Hf", "Hf", "Hf", "Hf", "Hf", "Hf", "Hf", "Hf", "Hf", "Hf", "Hf", "Pb", "Pb", "Pb", "Pb", "Pb", "Pb", "Pb", "Pb", "Pb", "Pb", "Pb", "O", "O", "O", "O", "O", "O", "O", "O", "O", "O", "O", "O", "O", "O", "O", "O", "O", "O", "O", "O", "O", "O", "O", "O", "O", "O", "O", "O", "O", "O", "O", "O", "O", "O", "O", "O", "O", "O", "O", "Zr", "Zr", "Zr", "Zr", "Zr", "Zr", "Zr", "Zr", "Zr", "Zr", "Zr", "Zr", "Zr", "Sr", "Sr", "Sr", "Pb", "Pb", "Pb", "Sr", "Sr", "Sr", "Sr", "Pb", "Pb", "Pb"], "cell": [[5.814, 0.0, 0.0], [0.0, 5.814, 0.0], [0.0, 0.0, 49.426066]], "positions": [[1.332445, 1.560129, 49.098999], [1.283316, 1.622323, 7.927614], [1.332923, 1.566414, 16.135813], [4.190316, 1.284677, 8.500377], [4.193522, 1.277597, 16.674387], [1.613602, 4.519583, 49.09541], [1.623684, 4.529323, 7.927614], [1.574378, 4.473317, 16.138944], [4.530684, 4.191677, 8.500377], [4.529735, 4.183702, 16.675195], [0.280621, -0.142443, 2.042305], [0.377226, 0.03562, 10.267495], [0.292076, -0.136885, 18.491859], [2.632947, 2.752169, 2.055464], [2.529774, 2.94262, 10.267495], [2.624484, 2.767524, 18.490472], [1.356304, 1.541782, 4.399353], [1.283316, 1.622323, 12.607375], [1.362715, 1.540882, 20.851771], [4.194671, 1.273446, 3.874579], [4.190316, 1.284677, 12.034612], [4.171082, 1.243228, 20.34561], [1.552644, 4.44935, 4.392409], [1.623684, 4.529323, 12.607375], [1.594736, 4.48837, 20.856939], [4.53065, 4.178848, 3.871397], [4.530684, 4.191677, 12.034612], [4.554472, 4.156599, 20.31364], [5.435809, 5.713275, 6.162924], [5.436774, 5.77838, 14.374493], [3.289121, 2.808869, 6.166139], [3.284226, 2.87138, 14.374493], [3.309767, 2.844648, 22.592336], [0.005757, 0.054047, -0.033691], [0.0, 0.0, 8.213996], [0.000142, 0.033131, 16.416555], [2.907, 2.907, 8.213996], [2.905581, 2.937429, 16.416663], [0.001941, 0.045921, 4.117977], [0.0, 0.0, 12.320994], [0.012546, 0.053433, 20.558823], [2.905886, 2.950507, 4.12496], [2.907, 2.907, 12.320994], [2.893565, 2.949302, 20.560762], [2.955824, 6.071772, 2.040906], [2.946276, 5.752976, 10.267495], [2.961973, 6.053332, 18.501724], [5.755333, 3.159494, 2.061728], [5.774724, 2.845976, 10.267495], [5.747606, 3.148904, 18.48469], [2.872963, 0.167498, 6.153651], [2.867724, 0.061024, 14.374493], [0.033299, 3.076706, 6.156636], [0.039276, 2.968024, 14.374493], [-0.005974, 3.14825, 22.583845], [1.313713, 1.5887, 24.350681], [1.26852, 1.640359, 32.559236], [1.284146, 1.619245, 40.823257], [4.121002, 1.20123, 24.906716], [4.128564, 1.224382, 33.179754], [4.120375, 1.215418, 41.427974], [4.14685, 1.20855, 0.18158], [1.657725, 4.551238, 24.364036], [1.685436, 4.589618, 32.641514], [1.664517, 4.567615, 40.872504], [4.555245, 4.159784, 24.964275], [4.54548, 4.173641, 33.262032], [4.539524, 4.175838, 41.498509], [4.594077, 4.128358, 0.209172], [0.393663, -0.124679, 26.724919], [0.413203, 0.081642, 34.975063], [0.400936, -0.087023, 43.227106], [2.544361, 3.010986, 26.723182], [2.495987, 2.970944, 34.975063], [2.531593, 3.005007, 43.227513], [1.291869, 1.608805, 29.122919], [1.26852, 1.640359, 37.39089], [1.312987, 1.592887, 45.607138], [4.114281, 1.205178, 28.532609], [4.128564, 1.224382, 36.770372], [4.128455, 1.211867, 45.034766], [1.655891, 4.556783, 29.085018], [1.685436, 4.589618, 37.308612], [1.663657, 4.559416, 45.584271], [4.54227, 4.170995, 28.46269], [4.54548, 4.173641, 36.688094], [4.553741, 4.163804, 44.974443], [5.416116, 5.657595, 22.596302], [5.396064, 5.691093, 30.849523], [5.400797, 5.732358, 39.103921], [5.410967, 5.66136, 47.355835], [3.327959, 2.849259, 30.852027], [3.318013, 2.843056, 39.103921], [3.319338, 2.838878, 47.351692], [-0.000245, 0.052384, 24.663499], [0.0, 0.0, 32.910634], [-0.006285, 0.025717, 41.158416], [2.895382, 2.906197, 24.6537], [2.907, 2.907, 32.910634], [2.90239, 2.910223, 41.162008], [2.892337, 2.959293, -0.033715], [-0.00916, 0.038378, 28.794763], [0.0, 0.0, 37.039492], [0.001079, 0.04804, 45.283332], [2.903305, 2.908519, 28.790751], [2.907, 2.907, 37.039492], [2.890817, 2.910235, 45.290581], [2.924148, 5.680952, 26.718613], [2.935125, 5.66024, 34.975063], [2.926545, 5.680207, 43.231465], [5.777302, 3.054394, 26.715764], [5.773048, 2.816109, 34.975063], [5.763905, 3.010539, 43.234598], [2.879238, 0.159435, 22.600419], [2.874197, 0.153444, 30.84826], [2.878875, 0.15376, 39.103921], [2.874986, 0.17458, 47.345994], [0.035072, 3.057799, 30.84295], [0.040952, 2.997891, 39.103921], [-0.013191, 3.143006, 47.36796]]}}, "run_times": ["r²SCAN relaxation of a strained layer in the DFT code, 4 runs (20 atoms): 66 to 100 s each on 16 vCPUs (AMD EPYC).", "r²SCAN bands and permittivity of a strained layer in the DFT code, 2 runs (20 atoms): 128 to 129 s each on 16 vCPUs (AMD EPYC, Intel Xeon).", "r²SCAN, HSE06, dielectric-dependent hybrid and spin–orbit levels of a strained layer in the DFT code, 2 runs (20 atoms): 182 to 195 s each on 16 vCPUs (AMD EPYC).", "r²SCAN relaxation of the superlattice (120 atoms): 639 s on 16 vCPUs (AMD EPYC)."]}